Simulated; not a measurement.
{"series": "Atoms on a site of Se, beside a vacancy on a site of Se in the same plane of atoms, in monolayer PtSe₂", "what_changes": "what is put in", "about": "These values are gathered from the members' own records, and the series may have further members that aren't given here. A pair of members is compared in the methods that have both. The methods disagree on it if two put it in opposite orders, each by more than any stated margin, and it's otherwise too close to tell if one is within that margin. Signs are counted likewise. A percentage is null where the mean size is within the margin. Agreement between methods doesn't show that they're right.", "quantities": [{"quantity": "the neutral defect's formation energy, with every element from its own phase, in eV", "methods_and_checks": ["Plane-wave DFT, of single defects or pairs in free-standing monolayers, in cells of 72 to 252 sites at Γ, with no spin–orbit coupling. Each charge's lowest shape and spin was searched for, and charged cells are corrected to a lone defect. HSE06, r²SCAN+rVV10 and rev-vdW-DF2 are relaxed on their own lattices. The screened hybrid, whose exact exchange follows the sheet's screening, is a single point on HSE06's structure. X_Y is X on a site of Y, v a vacancy, ad an adatom and i an interstitial. The levels missed their lab check, by about 15% of the gap against 12 that were measured on substrates, and ordered those no better than chance. HSE06's type of doping was right in 24 of 26 cases. No formation energy was checked against a measurement."], "members": [{"member": "v_Se–v_Se", "note": "The defect overlaps its images, so this value depends on the cell's size. In r²SCAN+rVV10 it moves by +0.25 eV from Γ to the zone's boundary.", "HSE06": 4.24, "r²SCAN+rVV10": 4.21, "rev-vdW-DF2": 3.73}, {"member": "C_Se–v_Se", "note": "The defect overlaps its images, so this value depends on the cell's size. In r²SCAN+rVV10 it moves by +0.22 eV from Γ to the zone's boundary.", "HSE06": 6.21, "r²SCAN+rVV10": 5.93, "rev-vdW-DF2": 5.44}, {"member": "N_Se–v_Se", "note": "The defect overlaps its images, so this value depends on the cell's size. In r²SCAN+rVV10 it moves by +0.18 eV from Γ to the zone's boundary.", "HSE06": 5.76, "r²SCAN+rVV10": 5.29, "rev-vdW-DF2": 4.95}, {"member": "O_Se–v_Se", "note": "The defect overlaps its images, so this value depends on the cell's size. In r²SCAN+rVV10 it moves by +0.16 eV from Γ to the zone's boundary.", "HSE06": 2.93, "r²SCAN+rVV10": 2.44, "rev-vdW-DF2": 2.07}, {"member": "F_Se–v_Se", "note": "The defect overlaps its images, so this value depends on the cell's size. In r²SCAN+rVV10 it moves by +0.18 eV from Γ to the zone's boundary.", "HSE06": 1.52, "r²SCAN+rVV10": 1.19, "rev-vdW-DF2": 1.03}, {"member": "P_Se–v_Se", "note": "The defect overlaps its images, so this value depends on the cell's size. In r²SCAN+rVV10 it moves by +0.16 eV from Γ to the zone's boundary.", "HSE06": 2.99, "r²SCAN+rVV10": 2.95, "rev-vdW-DF2": 2.62}, {"member": "S_Se–v_Se", "note": "The defect overlaps its images, so this value depends on the cell's size. In r²SCAN+rVV10 it moves by +0.15 eV from Γ to the zone's boundary.", "HSE06": 2.2, "r²SCAN+rVV10": 2.09, "rev-vdW-DF2": 1.81}, {"member": "Cl_Se–v_Se", "note": "The defect overlaps its images, so this value depends on the cell's size. In r²SCAN+rVV10 it moves by +0.17 eV from Γ to the zone's boundary. At the charge 0, r²SCAN+rVV10 has another shape or spin than HSE06, and rev-vdW-DF2 starts from that.", "HSE06": 2.53, "r²SCAN+rVV10": 2.26, "rev-vdW-DF2": 2.04}, {"member": "As_Se–v_Se", "note": "The defect overlaps its images, so this value depends on the cell's size. In r²SCAN+rVV10 it moves by +0.13 eV from Γ to the zone's boundary.", "HSE06": 2.94, "r²SCAN+rVV10": 3.0, "rev-vdW-DF2": 2.68}, {"member": "Br_Se–v_Se", "note": "The defect overlaps its images, so this value depends on the cell's size. In r²SCAN+rVV10 it moves by +0.17 eV from Γ to the zone's boundary. At the charge 0, r²SCAN+rVV10 has another shape or spin than HSE06, and rev-vdW-DF2 starts from that.", "HSE06": 2.68, "r²SCAN+rVV10": 2.72, "rev-vdW-DF2": 2.49}, {"member": "Te_Se–v_Se", "note": "The defect overlaps its images, so this value depends on the cell's size. In r²SCAN+rVV10 it moves by +0.13 eV from Γ to the zone's boundary.", "HSE06": 2.17, "r²SCAN+rVV10": 2.19, "rev-vdW-DF2": 1.93}, {"member": "Pt_Se–v_Se", "note": "Its reservoir is a metal that HSE06 suits poorly. The defect overlaps its images, so this value depends on the cell's size. In r²SCAN+rVV10 it moves by +0.28 eV from Γ to the zone's boundary.", "HSE06": 3.98, "r²SCAN+rVV10": 4.23, "rev-vdW-DF2": 3.79}], "agreement": {"margin": 0.1, "all methods": {"on_each_member's_sign": {"agree": 12, "disagree": 0}, "on_each_pair's_order": {"agree": 58, "disagree": 1, "too_close_to_tell": 7}}, "r²SCAN+rVV10 against HSE06": {"on_each_member's_sign": {"agree": 12, "disagree": 0}, "on_each_pair's_order": {"agree": 59, "disagree": 1, "too_close_to_tell": 6}, "mean_difference": -0.138, "mean_absolute_difference_as_percent_of_the_mean_size": 6.0, "mean_absolute_difference_in_changes_between_members_as_percent_of_their_mean_size": 16.7}, "rev-vdW-DF2 against HSE06": {"on_each_member's_sign": {"agree": 12, "disagree": 0}, "on_each_pair's_order": {"agree": 59, "disagree": 1, "too_close_to_tell": 6}, "mean_difference": -0.464, "mean_absolute_difference_as_percent_of_the_mean_size": 13.9, "mean_absolute_difference_in_changes_between_members_as_percent_of_their_mean_size": 17.3}}}, {"quantity": "the (+1/0) level, in eV above the middle of each method's own gap", "methods_and_checks": ["Plane-wave DFT, of single defects or pairs in free-standing monolayers, in cells of 72 to 252 sites at Γ, with no spin–orbit coupling. Each charge's lowest shape and spin was searched for, and charged cells are corrected to a lone defect. HSE06, r²SCAN+rVV10 and rev-vdW-DF2 are relaxed on their own lattices. The screened hybrid, whose exact exchange follows the sheet's screening, is a single point on HSE06's structure. X_Y is X on a site of Y, v a vacancy, ad an adatom and i an interstitial. The levels missed their lab check, by about 15% of the gap against 12 that were measured on substrates, and ordered those no better than chance. HSE06's type of doping was right in 24 of 26 cases. No formation energy was checked against a measurement."], "members": [{"member": "v_Se–v_Se", "note": "HSE06's gap is 1.98 eV.", "HSE06": -0.48, "screened hybrid": -0.49, "r²SCAN+rVV10": -0.56, "rev-vdW-DF2": -0.54}, {"member": "C_Se–v_Se", "note": "HSE06's gap is 1.98 eV.", "HSE06": -0.67, "screened hybrid": -0.67, "r²SCAN+rVV10": -0.72, "rev-vdW-DF2": -0.67}, {"member": "N_Se–v_Se", "note": "HSE06's gap is 1.98 eV.", "HSE06": -0.63, "screened hybrid": -0.62, "r²SCAN+rVV10": -0.68, "rev-vdW-DF2": -0.57}, {"member": "O_Se–v_Se", "note": "HSE06's gap is 1.98 eV.", "HSE06": -0.63, "screened hybrid": -0.62, "r²SCAN+rVV10": -0.69, "rev-vdW-DF2": -0.65}, {"member": "F_Se–v_Se", "note": "HSE06's gap is 1.98 eV.", "HSE06": -0.3, "screened hybrid": -0.26, "r²SCAN+rVV10": -0.26, "rev-vdW-DF2": -0.23}, {"member": "P_Se–v_Se", "note": "HSE06's gap is 1.98 eV.", "HSE06": -0.58, "screened hybrid": -0.55, "r²SCAN+rVV10": -0.56, "rev-vdW-DF2": -0.46}, {"member": "S_Se–v_Se", "note": "HSE06's gap is 1.98 eV.", "HSE06": -0.66, "screened hybrid": -0.66, "r²SCAN+rVV10": -0.72, "rev-vdW-DF2": -0.67}, {"member": "Cl_Se–v_Se", "note": "HSE06's gap is 1.98 eV. At the charge 0, r²SCAN+rVV10 has another shape or spin than HSE06, and rev-vdW-DF2 starts from that.", "HSE06": -0.21, "screened hybrid": -0.13, "r²SCAN+rVV10": -0.13, "rev-vdW-DF2": -0.1}, {"member": "As_Se–v_Se", "note": "HSE06's gap is 1.98 eV.", "HSE06": -0.65, "screened hybrid": -0.63, "r²SCAN+rVV10": -0.66, "rev-vdW-DF2": -0.57}, {"member": "Br_Se–v_Se", "note": "HSE06's gap is 1.98 eV. At the charge 0, r²SCAN+rVV10 has another shape or spin than HSE06, and rev-vdW-DF2 starts from that.", "HSE06": -0.21, "screened hybrid": -0.13, "r²SCAN+rVV10": -0.1, "rev-vdW-DF2": -0.07}, {"member": "Te_Se–v_Se", "note": "HSE06's gap is 1.98 eV.", "HSE06": -0.68, "screened hybrid": -0.67, "r²SCAN+rVV10": -0.73, "rev-vdW-DF2": -0.68}, {"member": "Pt_Se–v_Se", "note": "HSE06's gap is 1.98 eV.", "HSE06": -0.65, "screened hybrid": -0.65, "r²SCAN+rVV10": -0.71, "rev-vdW-DF2": -0.67}], "agreement": {"margin": 0.1, "all methods": {"on_each_member's_sign": {"agree": 10, "disagree": 0, "too_close_to_tell": 2}, "on_each_pair's_order": {"agree": 32, "disagree": 0, "too_close_to_tell": 34}}, "screened hybrid against HSE06": {"on_each_member's_sign": {"agree": 12, "disagree": 0}, "on_each_pair's_order": {"agree": 34, "disagree": 0, "too_close_to_tell": 32}, "mean_difference": 0.0225, "mean_absolute_difference_as_percent_of_the_mean_size": 4.6, "mean_absolute_difference_in_changes_between_members_as_percent_of_their_mean_size": 16.8}, "r²SCAN+rVV10 against HSE06": {"on_each_member's_sign": {"agree": 11, "disagree": 0, "too_close_to_tell": 1}, "on_each_pair's_order": {"agree": 33, "disagree": 0, "too_close_to_tell": 33}, "mean_difference": -0.0142, "mean_absolute_difference_as_percent_of_the_mean_size": 10.6, "mean_absolute_difference_in_changes_between_members_as_percent_of_their_mean_size": 35.5}, "rev-vdW-DF2 against HSE06": {"on_each_member's_sign": {"agree": 10, "disagree": 0, "too_close_to_tell": 2}, "on_each_pair's_order": {"agree": 32, "disagree": 0, "too_close_to_tell": 34}, "mean_difference": 0.0392, "mean_absolute_difference_as_percent_of_the_mean_size": 10.9, "mean_absolute_difference_in_changes_between_members_as_percent_of_their_mean_size": 39.5}}}, {"quantity": "the (0/-1) level, in eV above the middle of each method's own gap", "methods_and_checks": ["Plane-wave DFT, of single defects or pairs in free-standing monolayers, in cells of 72 to 252 sites at Γ, with no spin–orbit coupling. Each charge's lowest shape and spin was searched for, and charged cells are corrected to a lone defect. HSE06, r²SCAN+rVV10 and rev-vdW-DF2 are relaxed on their own lattices. The screened hybrid, whose exact exchange follows the sheet's screening, is a single point on HSE06's structure. X_Y is X on a site of Y, v a vacancy, ad an adatom and i an interstitial. The levels missed their lab check, by about 15% of the gap against 12 that were measured on substrates, and ordered those no better than chance. HSE06's type of doping was right in 24 of 26 cases. No formation energy was checked against a measurement."], "members": [{"member": "v_Se–v_Se", "note": "HSE06's gap is 1.98 eV.", "HSE06": 0.48, "screened hybrid": 0.59, "r²SCAN+rVV10": 0.66, "rev-vdW-DF2": 0.69}, {"member": "C_Se–v_Se", "note": "HSE06's gap is 1.98 eV.", "HSE06": 0.39, "screened hybrid": 0.46, "r²SCAN+rVV10": 0.52, "rev-vdW-DF2": 0.59}, {"member": "N_Se–v_Se", "note": "HSE06's gap is 1.98 eV. At the charge -1, r²SCAN+rVV10 has another shape or spin than HSE06, and rev-vdW-DF2 starts from that.", "HSE06": 0.44, "screened hybrid": 0.52, "r²SCAN+rVV10": 0.64, "rev-vdW-DF2": 0.65}, {"member": "O_Se–v_Se", "note": "HSE06's gap is 1.98 eV.", "HSE06": 0.48, "screened hybrid": 0.57, "r²SCAN+rVV10": 0.63, "rev-vdW-DF2": 0.7}, {"member": "F_Se–v_Se", "note": "HSE06's gap is 1.98 eV.", "HSE06": 0.53, "screened hybrid": 0.6, "r²SCAN+rVV10": 0.61, "rev-vdW-DF2": 0.53}, {"member": "P_Se–v_Se", "note": "HSE06's gap is 1.98 eV.", "HSE06": 0.32, "screened hybrid": 0.37, "r²SCAN+rVV10": 0.34, "rev-vdW-DF2": 0.35}, {"member": "S_Se–v_Se", "note": "HSE06's gap is 1.98 eV.", "HSE06": 0.51, "screened hybrid": 0.59, "r²SCAN+rVV10": 0.65, "rev-vdW-DF2": 0.72}, {"member": "Cl_Se–v_Se", "note": "HSE06's gap is 1.98 eV. At the charge 0, r²SCAN+rVV10 has another shape or spin than HSE06, and rev-vdW-DF2 starts from that. At the charge -1, r²SCAN+rVV10 has another shape or spin than HSE06, and rev-vdW-DF2 starts from that.", "HSE06": 0.57, "screened hybrid": 0.61, "r²SCAN+rVV10": 0.67, "rev-vdW-DF2": 0.73}, {"member": "As_Se–v_Se", "note": "HSE06's gap is 1.98 eV.", "HSE06": 0.22, "screened hybrid": 0.23, "r²SCAN+rVV10": 0.19, "rev-vdW-DF2": 0.22}, {"member": "Br_Se–v_Se", "note": "HSE06's gap is 1.98 eV. At the charge 0, r²SCAN+rVV10 has another shape or spin than HSE06, and rev-vdW-DF2 starts from that.", "HSE06": 0.6, "screened hybrid": 0.64, "r²SCAN+rVV10": 0.65, "rev-vdW-DF2": 0.62}, {"member": "Te_Se–v_Se", "note": "HSE06's gap is 1.98 eV.", "HSE06": 0.56, "screened hybrid": 0.63, "r²SCAN+rVV10": 0.69, "rev-vdW-DF2": 0.74}, {"member": "Pt_Se–v_Se", "note": "HSE06's gap is 1.98 eV.", "HSE06": 0.57, "screened hybrid": 0.64, "r²SCAN+rVV10": 0.69, "rev-vdW-DF2": 0.73}], "agreement": {"margin": 0.1, "all methods": {"on_each_member's_sign": {"agree": 12, "disagree": 0}, "on_each_pair's_order": {"agree": 23, "disagree": 0, "too_close_to_tell": 43}}, "screened hybrid against HSE06": {"on_each_member's_sign": {"agree": 12, "disagree": 0}, "on_each_pair's_order": {"agree": 28, "disagree": 0, "too_close_to_tell": 38}, "mean_difference": 0.065, "mean_absolute_difference_as_percent_of_the_mean_size": 13.8, "mean_absolute_difference_in_changes_between_members_as_percent_of_their_mean_size": 23.4}, "r²SCAN+rVV10 against HSE06": {"on_each_member's_sign": {"agree": 12, "disagree": 0}, "on_each_pair's_order": {"agree": 24, "disagree": 0, "too_close_to_tell": 42}, "mean_difference": 0.106, "mean_absolute_difference_as_percent_of_the_mean_size": 23.5, "mean_absolute_difference_in_changes_between_members_as_percent_of_their_mean_size": 59.9}, "rev-vdW-DF2 against HSE06": {"on_each_member's_sign": {"agree": 12, "disagree": 0}, "on_each_pair's_order": {"agree": 23, "disagree": 0, "too_close_to_tell": 43}, "mean_difference": 0.133, "mean_absolute_difference_as_percent_of_the_mean_size": 28.2, "mean_absolute_difference_in_changes_between_members_as_percent_of_their_mean_size": 78.9}}}]}